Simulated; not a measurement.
{"material": "amorphous Hf₀.₇Si₀.₃O₂ on monolayer MoSe₂", "family": "amorphous insulators on monolayer channels", "design": {"channel": "MoSe2", "host": "Hf", "guest": "Si", "share": 0.3, "nitrogen": 0}, "what": "band alignment of amorphous Hf₀.₇Si₀.₃O₂ and monolayer MoSe₂, as the mean of 16 stacks", "method": "A stack is periodic, with one perfect trigonal prismatic sheet of 12 formula units between the two faces of a film of the insulator. The film was melted and quenched alone by the learned potential PET-MAD, with every mass set to 25 u, and four hydrogens on each face, which extra anions balance (two H₂O in an oxide). Restraints kept it within 21 Å, the anions apart, and each hydrogen on an anion near its face. That potential, with D3's dispersion, laid the sheet on the film and set the stack's height. Then r²SCAN+rVV10 relaxed its atoms for up to about eight steps at Γ, and r²SCAN at one other k-point lined up the sheet and the film's middle by the potentials at their atoms. The insulator's edges are medians over 6 cells of the glass alone, which PET-MAD quenched and r²SCAN relaxed. They are from PBE0 with 1/ε∞ of exact exchange, in one snapshot of PET-MAD's zero-point and 300 K vibrations. The sheet is cut from the 2H crystal, as r²SCAN+rVV10 relaxes that. Its edges are the free sheet's in HSE06, each moved as spin–orbit coupling moves r²SCAN's. The code is our DFT code, but for the crystal, the spin–orbit shifts and the glass's ε∞, which are VASP's. The optical permittivity is from r²SCAN in VASP.", "check_against_measurements": {"summary": "This method failed its check, against 20 barriers for holes by photoemission on MoS₂ and WS₂ of one or more layers. A change of insulator was 1.31 eV off (root mean square), where 0.5 was allowed and predicting no change gives 1.28. The values were 1.0 eV off, and the worst, one each of TiO₂ and ZnO, 2.5 eV. Three changes of channel on silica were 0.95 eV off, against 0.57. Six conduction edges by internal photoemission were from 0.4 eV too low to 1.4 eV too high. These figures are from before hydrogen was tethered to the anions in the melt. The channel's gap, which the barrier for electrons subtracts, is unchecked, as are the density, the permittivity and the bonds.", "properties": {}}, "caveats": ["The barriers rest on the dipoles of the film's faces, which the potential and the assumed amount of hydrogen set, and the standard errors leave that out. The potential feels no long-range field, and nothing keeps a film unpolarised. So a stack's barriers are for the film's middle, between faces whose own can differ by 2 eV. An insulator that is grown on a sheet may meet it quite differently, and its screening of the sheet's gap isn't included.", "A stack has a gap if r²SCAN gives it over 0.3 eV at its one k-point. The others are averaged in, and the mean is unsound if they are the majority.", "By our own rule, a cell is partly crystallised if its cations' strongest Bragg peak is over half a perfect crystal's. Glassy ones have 0.15 to 0.4 of it, and some lie between.", "The hybrid's gaps of these glasses can miss those of real films by about 2 eV either way. Silica's is 9.9 eV against a measured 8.9 (Afanas'ev and Stesmans, 2000).", "The quick quench leaves defects in some films, such as molecules of water, or silicon with under four anions."], "percent_of_stacks_with_a_gap": 100.0, "channel_gap_ev": 1.799, "values": {"electron_barrier_ev": 1.999, "hole_barrier_ev": 3.102, "insulator_gap_ev": 6.9, "density_g_cm3": 6.655, "optical_permittivity": 3.374}, "standard_errors_of_sampling": {"electron_barrier_ev": 0.136, "hole_barrier_ev": 0.109, "insulator_gap_ev": 0.099, "density_g_cm3": 0.084, "optical_permittivity": 0.043}, "standard_deviation_between_stacks_ev": 0.34, "with_the_glass_edges_from": {"r2scan": {"electron_barrier_ev": 1.212, "hole_barrier_ev": 1.854}, "hse06": {"electron_barrier_ev": 1.571, "hole_barrier_ev": 2.587}, "dielectric_dependent_pbe0_at_rest": {"electron_barrier_ev": 2.1, "hole_barrier_ev": 3.29}}, "partly_crystallised_but_counted_with_the_rest": {"stacks": "0 of 16", "cells_of_the_glass": "0 of 6"}, "estimate_for_four_sheets": {"how": "No such stack was calculated. Four free sheets' edges are placed by the potentials at their outermost sheet's atoms, in the monolayer's line-up. They are from a 6×6 k-mesh, which can widen the gap by about 0.1 eV.", "electron_barrier_ev": 2.038, "hole_barrier_ev": 3.323, "channel_gap_ev": 1.539}, "definitions": "The barrier for holes is the channel's valence edge less the insulator's, and that for electrons is the insulator's conduction edge less the channel's. By our own rule, the glass's valence edge passes over one filled level for every 20 anions, which in oxides usually puts it 0.2 to 0.7 eV under the highest, and with nitrogen can put it further. Its conduction edge passes over up to as many empty levels that are spread over fewer than ten atoms.", "run_times": ["r²SCAN and HSE06 on the channel in our DFT code, 2 runs (3 to 12 atoms): 10 to 58 s each on 16 vCPUs (AMD EPYC).", "melt, quench and vibrations of the glass with PET-MAD, 6 runs (102 atoms): 1,969 to 2,621 s each on 4 vCPUs (AMD EPYC).", "r²SCAN relaxation of the glass in our DFT code, 6 runs (102 atoms): 174 to 953 s each on 16 vCPUs (AMD EPYC, Intel Xeon).", "levels of the glass in our DFT code, once with HSE06 and twice with dielectric-dependent PBE0, 6 runs (102 atoms): 341 to 704 s each on 16 vCPUs (AMD EPYC, Intel Xeon).", "melt and quench of the film with PET-MAD, 16 runs (132 atoms): 1,466 to 2,608 s each on 4 vCPUs (AMD EPYC).", "relaxation of the sheet on the film with PET-MAD and D3, 16 runs (168 atoms): 446 to 769 s each on 4 vCPUs (AMD EPYC).", "r²SCAN+rVV10 relaxation of the stack in our DFT code, 16 runs (168 atoms): 84 to 420 s each on 16 vCPUs (AMD EPYC, Intel Xeon)."]}